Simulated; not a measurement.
{"formula": "SrCa2SbN", "space_group": "P4/mmm", "property": "relaxed structure and formation energy", "method": {"name": "r²SCAN", "program": "dft", "known_error": "On compounds other than oxides and halides in our tests, it missed measured formation enthalpies by 0.06 eV per atom and volumes by 1.6% on average. Its competing phases and elements may have used one too. Put on one zero, their energies agreed within 0.13 meV per atom in nine of ten, but about one magnetic run in fifty ended in another state."}, "notes": ["A learned potential took the relaxation's first steps, and DFT finished it. No distortion of lower symmetry was looked for, except any that an order of spins or orbitals brings, so the crystal may be unstable against one.", "The values with spin–orbit coupling rest on a further run, with no atom moved. All the others leave it out.", "The hull is built from a list of measured and predicted phases of these elements, in the same method. Most of those were relaxed by a learned potential and then loosely by DFT, which in a few left the potential's cell as it was.", "Our list of phases has no other structure of this formula, so none was compared."], "caution": "Some of these results are doubtful; see the notes after them.", "structure": {"cell": {"a": 4.885, "c": 5.142}, "sites": [["Sr", "1a", 0, 0, 0], ["Ca", "2e", 0, 0.5, 0.5], ["Sb", "1c", 0.5, 0.5, 0], ["N", "1b", 0, 0, 0.5]], "relaxed_in": "r²SCAN", "before_relaxation": {"source": "a calculated one from the Alexandria database", "space_group": "P4/mmm", "cell": {"a": 4.91, "c": 5.175}, "sites": [["Sr", "1a", 0, 0, 0], ["Ca", "2e", 0, 0.5, 0.5], ["Sb", "1c", 0.5, 0.5, 0], ["N", "1b", 0, 0, 0.5]]}}, "values": {"formation_energy_eV_per_atom": -1.222, "energy_above_hull_meV_per_atom": 21, "cohesive_energy_eV_per_atom": 3.88, "band_gap_eV": 0.56, "gap_is_direct": true, "least_direct_gap_eV": 0.56, "density_g_per_cm3": 4.11, "volume_Å3_per_atom": 24.54, "magnetic_order": "none", "formation_energy_with_spin_orbit_eV_per_atom": -1.222, "band_gap_with_spin_orbit_eV": 0.52, "least_direct_gap_with_spin_orbit_eV": 0.52, "dimensions_of_bonding": 3, "is_polar": false, "nearest_neighbours_Å": {"Ca–N": 2.44, "Sr–N": 2.57, "Sr–Sb": 3.45}, "neighbours": {"Sr": "2 N at 2.57 Å (180° apart) and 4 Sb at 3.45 Å", "Ca": "2 N at 2.44 Å (180° apart), 4 Ca at 3.45 Å, 4 Sr at 3.55 Å and 4 Sb at 3.55 Å", "Sb": "4 Sr at 3.45 Å and 8 Ca at 3.55 Å [cuboctahedron]", "N": "4 Ca at 2.44 Å and 2 Sr at 2.57 Å [NCa₄Sr₂ octahedron]"}, "lowest_mixture_of_other_formulas": [{"formula": "Ca3SbN", "space_group": "Pm-3m", "share_of_atoms": 0.667, "formation_energy_eV_per_atom": -1.299, "structure_is_from": "the Materials Project"}, {"formula": "Sr3SbN", "space_group": "Pm-3m", "share_of_atoms": 0.333, "formation_energy_eV_per_atom": -1.132, "structure_is_from": "the Materials Project"}], "energy_above_that_mixture_meV_per_atom": 21}, "notes_on_the_results": {"notes": ["With a gap as narrow as this crystal's, r²SCAN can put the wrong valley lowest, as it does in Ge.", "The formation energy is relative to fcc Sr (ferromagnetic in r²SCAN, unlike the real metal; the moments lower it by about 8 meV per atom), fcc Ca, rhombohedral Sb and N₂ molecules.", "No moments survive from a start with parallel spins.", "The band gap is direct, at Γ.", "Without spin–orbit coupling, a narrow gap in r²SCAN of a compound of Sb, Te, Hg or Tl can be too wide as well as too narrow."]}, "run_times": {"relaxation_and_ground_state": ["The learned potential PET-MAD, first guess at the structure, which DFT may not use (5 atoms): 13 s on 4 vCPUs (AMD EPYC).", "r²SCAN single point, 3 runs (5 atoms): from 6 s (5×5×5 k-mesh) to 9 s (320 k-points) on 4 vCPUs (AMD EPYC), summing to 24 s.", "r²SCAN relaxation (5 atoms, 150 k-points, 3 steps): 10 s on 4 vCPUs (AMD EPYC).", "r²SCAN single point with band energies, 2 runs (5 atoms, 192 k-points): 8 s (bands at 3 k-points) and 13 s (bands at 113 k-points) on 4 vCPUs (AMD EPYC).", "r²SCAN+SOC single point with band energies (5 atoms, 5×5×5 k-mesh, bands at 9 k-points): 11 s on 4 vCPUs (AMD EPYC).", "Together these used 5.3 vCPU-minutes."]}}